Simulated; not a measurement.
{"formula": "CrAs", "space_group": "P6_3/mmc", "property": "the elastic constants, and the bulk, shear and Young's moduli, in a hybrid", "method": {"name": "small strains in a hybrid, starting from the crystal as relaxed in B3LYP", "program": "dft", "run_in": "B3LYP", "in_general": "The crystal is strained slightly along each independent direction, in the hybrid that relaxed it and its own magnetic order. Each cell's atoms are relaxed on a coarse k-mesh, and r²SCAN's change of stress on a fine one corrects for that, except in a magnetic or correlated insulator, or where a strain nearly closes r²SCAN's gap. The moduli are Hill's means at 0 K. The DFT code relaxes the crystal and each strained cell's atoms, and gives the stresses. Our own scripts combine them and fit the constants.", "caveats": ["Those differ slightly, which adds to the error of any difference between the runs, and can by itself fail a check."]}, "caution": "Some of these results are doubtful; see the notes after them.", "values": {"bulk_modulus_in_GPa": 91, "shear_modulus_in_GPa": 61, "Young's_modulus_in_GPa": 150}, "structure": {"cell": {"a": 3.809, "c": 5.63}, "sites": [["Cr", "2a", 0, 0, 0], ["As", "2c", "1/3", "2/3", 0.25]], "relaxed_in": "B3LYP", "starting_structure": "a measured one from the Crystallography Open Database"}, "notes_on_the_results": {"notes": ["The DFT code strained the relaxed crystal in B3LYP. Its largest moment is 3.06 μB. Its stresses are corrected for a coarse k-mesh by runs of r²SCAN. r²SCAN has next to no gap there, so a second coarse mesh checks that correction. With unscreened exchange a metal's shear constants may be further off. HSE06 is poor for d metals. In a magnetic alloy or element, B3LYP has several states of the d orbitals, and one of lower symmetry may lie below this one. In our tests in HSE06 one did in four of eight such metals, by 0.04 to 0.21 eV per atom.", "Elastic constants in GPa (atoms relaxed under strains of about 2%, x along a and y in the plane of a and b, averaged over magnetic domains): C₁₁ = 168, C₁₂ = 57.1, C₁₃ = 61.6, C₃₃ = 127, C₄₄ = 85.2.", "A polycrystal, by Hill's mean: bulk modulus 90.9 GPa, shear modulus 61.1 GPa, Young's modulus 150 GPa, Poisson's ratio 0.23.", "With 96 k-points on the coarse mesh in place of 72, the bulk and shear moduli are 90.8 and 61.5 GPa, and single strains' stiffnesses move by up to 3%.", "Held at B3LYP's lattice and not its own, and with its atoms relaxed, r²SCAN gives a bulk modulus of 79.3 GPa and a shear modulus of 59.1 GPa."], "on_the_method": {"caveats": ["The DFT code strained the relaxed crystal in B3LYP. Its largest moment is 3.06 μB. Its stresses are corrected for a coarse k-mesh by runs of r²SCAN.", "With 96 k-points on the coarse mesh in place of 72, the bulk and shear moduli are 90.8 and 61.5 GPa, and single strains' stiffnesses move by up to 3%.", "r²SCAN has next to no gap there, so a second coarse mesh checks that correction. With unscreened exchange a metal's shear constants may be further off. HSE06 is poor for d metals. In a magnetic alloy or element, B3LYP has several states of the d orbitals, and one of lower symmetry may lie below this one. In our tests in HSE06 one did in four of eight such metals, by 0.04 to 0.21 eV per atom."]}}, "run_times": {"this_calculation": ["r²SCAN relaxation in a fixed cell for the elastic constants, 9 runs (8 atoms, 1,760 k-points, spin-polarised): from 3.1 min to 10 min (both of those: 4 steps) on 16 vCPUs, summing to 54 min.", "B3LYP relaxation in a fixed cell for the elastic constants, 9 runs (8 atoms, 72 k-points, spin-polarised): from 3.3 min to 6.9 min (both of those: 3 steps) on 16 vCPUs, summing to 47 min.", "r²SCAN single point for the elastic constants, 17 runs (8 atoms, spin-polarised): from 13 s (72 k-points) to 20 s (96 k-points) on 4 vCPUs (AMD EPYC), summing to 4.5 min.", "r²SCAN single point for the elastic constants, 9 runs (8 atoms, 1,760 k-points, spin-polarised): 91 s to 2.8 min each on 16 vCPUs, summing to 20 min.", "B3LYP single point for the elastic constants, 8 runs (8 atoms, 96 k-points, spin-polarised): 1.7 to 8.7 min each on 16 vCPUs, summing to 28 min.", "Together these used 40 vCPU-hours."]}}